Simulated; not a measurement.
{"step": "SiH(CH3)3* → SiH(CH3)2* + CH3*", "covered_by": "acac*, 4 in the cell, or 2.3 a nm²", "abbreviations": {"acac": "acetylacetonate, C5H7O2"}, "face": "Mo(110)", "about": "Part of a network of reactions for the thermal atomic layer deposition of Mo on itself. The slab was cut from the crystal at rev-vdW-DF2's lattice (a = 3.149 Å), and is 6.7 Å thick, with its lowest 50% of atoms held. In rev-vdW-DF2's tests of this slab with Cl, CO and an adatom, a finer k-mesh than the energies' moved an energy of adsorption by up to 0.03 eV (1.5%), a wider cell (where the site was the same) by 0.02 eV (0.8%), and more held layers by 0.02 eV (0.9%), where the percentages are of those energies' mean size. ", "method": "Plane-wave PAW DFT in our DFT code. rev-vdW-DF2 made the structures and vibrations, from starts that learned potentials proposed, and r²SCAN+rVV10, optB88-vdW and RPBE are single points on those structures. optB88-vdW is close kin to rev-vdW-DF2, so their agreement shows little. RPBE has no dispersion, so it binds large fragments too weakly, to the slab and to each other. A star marks what is adsorbed. Energies are electronic, with no zero-point energy unless they say so. PET-MAD ran with D3 dispersion. The slab is Mo100, with its lowest 50 atoms held, in a cell of 1.75 nm² by 25 Å, with a dipole correction. Its k-mesh is 2×2 shifted for structures and 3×3 for energies, which are extrapolated from a Gaussian smearing of 0.2 eV. Each energy had a search for lower electronic states. rev-vdW-DF2's also tested for a magnet, and the other methods have spin only where it found one. In a bond or a structure the slab's atoms are marked (s) and the layer's (l), and z is from the slab's highest atom under the layer alone. Atoms count as bonded within 1.22 times the sum of their covalent radii plus 0.1 Å, and hollows of different stacking aren't told apart. Wavenumbers are with the slab held still, so by the reduced mass the stretch of a bond to one of its atoms is too low, by up to about half where that atom is much the lighter. The layer is held still too, so the stretch of a heavy atom's bond to one of its light atoms can be several times too low. The layer's copies are spectators, and whatever the equation names is added to them. Every structure has that same count, which stay whole on the slab but are arranged anew, and its energy is taken against the layer alone, as its own search arranged it, which needn't be the lowest way. What is added can squeeze the spectators into the rest of a small cell, which can cost more than on a wide face at this coverage. Only a metal atom that is added, bare or in a complex, may bond to spectators, and not if one of its ligands is their like. Any other bond to one counts as another species, and so as another step. Whether such a layer would form, or last at a process's temperature, isn't tested here. Each reactant and product is at its lowest found, in a cell of its own with the whole layer. But SiH(CH3)3* was sought by landing the free molecule, so a lower form may lie behind a barrier. A path may pass through such a form, and the values still count from the given one.", "the_layer_alone_in_rev-vdW-DF2": {"copies_by_their_bonds": {"C to 1 Mo (×2); C to 2 Mo; O to 2 Mo (×2)": 3, "C to 2 Mo (×3); O to 2 Mo; O to 3 Mo": 1}}, "search": "The learned potential PET-MAD began 18 scans and 40 guesses with the bonds half made, tried tops in 32 further arrangements of the spectators, and refined the lowest. DFT tried 3 of its lowest paths, and a lower one may exist. Moves between sites, of the spectators too, are taken to be faster than the step.", "known_errors": ["Against 15 barriers of small molecules on Ru, Rh, Ir and NiAl, derived from measurements (three are those of functionals that match molecular beams, one of them RPBE), the mean absolute error was 0.41 eV (46% of the mean size) in rev-vdW-DF2, 0.50 (55%) in r²SCAN+rVV10, 0.35 (39%) in optB88-vdW and 0.16 (18%) in RPBE. On average rev-vdW-DF2 put the 7 from the gas 0.56 eV (77%) too low, the 5 splittings on the surface 0.29 eV (31%) too low and the 3 recombinations 0.28 eV (22%) too high. In rev-vdW-DF2, 29 differences between them of over 0.2 eV (0.87 on average) were 58% off, and 86% had the right sign. So rev-vdW-DF2 missed our pass mark (0.2 eV and 25%, with differences under 50% off and 85% right in sign). RPBE met it. Trends between faces are barely tested. No measured case had a halogen, a precursor or a large ligand, or was on Mo or a silicide.", "That check is of clean faces. Among spectators only two values were checked, water's binding among O on Ru and CO's barrier to burning among O on Rh (with 0.44 of a layer, against the measured 0.5), and the mean absolute error was 0.18 eV (20% of the mean size) in rev-vdW-DF2, 0.33 (37%) in r²SCAN+rVV10, 0.18 (21%) in optB88-vdW and 0.27 (30%) in RPBE. These are too few for a pass.", "A lower arrangement may exist. A fragment that is no step's reactant has seldom had such a start.", "Of 161 random states and tops on covered faces, a search twice as long from another seed found one lower by over 0.1 eV for 29 (18%), by 1.12 eV at most, and only a higher one for 25. It found one for 1 of the 2 that had none.", "In 14 random cases with no spin in the narrower cells, VASP's r²SCAN+rVV10 gave the saddles' heights over their two ends within 0.008 eV of this program's on average (1.0% of their mean size), and 0.04 eV at worst."], "outcome": "On the lowest proposed path DFT couldn't converge this step's saddle, so the barrier is only an estimate, which may be too high or too low. The top is no stationary point: DFT relaxed it with its reacting coordinates held where PET-MAD's path was highest, and with springs on any other bond within the adsorbate that was about to part. ", "top_above_the_reactants_eV": {"clean": {"rev-vdW-DF2": 0.67, "r²SCAN+rVV10": 0.61, "optB88-vdW": 0.88}}, "top_above_the_free_molecule_eV": {"clean": {"rev-vdW-DF2": 0.25, "r²SCAN+rVV10": 0.07, "optB88-vdW": 0.39, "RPBE": 1.62}}, "in_rev-vdW-DF2": {"apart": {"SiH(CH3)3*": "it lies clear of the slab", "CH3*": "C to 3 Mo"}, "at_the_top": {"bonds_to_the_slab_Å": {"Si5–Mo(s)": [2.51, 3.12], "H6–Mo(s)": [1.83], "C7–Mo(s)": [2.5], "H9–Mo(s)": [2.16]}, "own_bonds_Å": {"C1–Si5": 1.92, "Si5–H6": 1.78, "Si5–C7": 2.38, "Si5–C11": 1.94}, "bader_charge_e": -0.54, "bader_charges_e": {"C1": -0.68, "Si5": 1.71, "C7": -0.48, "C11": -0.63}, "work_function_eV": {"the_layer_alone": 3.74, "with_it": 3.68}, "wavenumbers_cm-1": "169i 90 103 128 150 194 209 226 240 276 316 354 370 412 564 582 612 636 717 755 772 784 854 1137 1226 1248 1267 1386 1401 1420 1431 1448 1479 2628 2937 2943 2965 2994 2999 3038 3081 3120", "to_the_nearest_spectators_Å": ["H14–H(l) 1.77", "H3–O(l) 2.07", "H3–H(l) 2.51"], "structure_Å": "C1 0.00 0.00 3.47; H2 -0.18 -0.75 4.26; H3 0.88 -0.33 2.92; H4 0.21 0.95 3.99; Si5 -1.63 0.06 2.46; H6 -1.33 -1.49 1.64; C7 -2.29 2.35 2.58; H8 -3.02 2.18 3.38; H9 -2.77 3.12 1.92; H10 -1.38 2.82 2.98; C11 -2.62 -0.31 4.08; H12 -2.19 0.41 4.80; H13 -2.36 -1.32 4.43; H14 -3.71 -0.21 4.14; Mo(s) -1.70 -0.65 0.05; Mo(s) -2.49 1.94 0.12; H(l) -4.29 0.46 2.60; O(l) 2.41 -0.51 1.54; H(l) 2.56 -2.19 3.09"}}, "notes": ["Some of the clean face's values are from a cell of another width.", "Past the top further bonds part, to give Si(CH3)2* + CH3* + H*, so the path doesn't end at the equation's products.", "In RPBE the reactant lies above the free molecule at this structure, so barriers and rates from that state mean little there."], "doubts": ["Some of these results are doubtful; see the notes after them."], "notes_on_the_results": {"doubts": ["In rev-vdW-DF2 2 of 5 starts of SiH(CH3)3* on the clean face didn't stay as they were. The lowest of those became Si(CH3)3* + H*, 1.54 eV below the given state, which may be short-lived.", "On PET-MAD 35 of 112 starts of SiH(CH3)3* on the clean face broke up, so it may split as it lands. Its state is only the lowest that stayed whole."]}, "run_times": ["a search for a fragment's layers with the learned potential PET-MAD (212 atoms): 4,289 s on 16 vCPUs (AMD EPYC).", "anneals by molecular dynamics, and relaxations with a learned potential, and not DFT (156 atoms): 136 s on one shared H100.", "relaxations with a learned potential, and not DFT (156 atoms): 3 s on one shared H100.", "rev-vdW-DF2 relaxation of a slab in our DFT code, 4 runs (156 atoms): 498 to 811 s each on 16 vCPUs (AMD EPYC).", "a run of our DFT code that needed more memory, 3 runs (156 to 170 atoms): 304 to 732 s each on 16 vCPUs (AMD EPYC, Intel Xeon).", "rev-vdW-DF2 single point on a slab in our DFT code, with a search for lower electronic states, 3 runs (156 to 170 atoms): 426 to 566 s each on 32 vCPUs (AMD EPYC, Intel Xeon).", "a search for a fragment's poses with the learned potential PET-MAD (114 atoms): 666 s on 16 vCPUs (AMD EPYC).", "a search for a step's saddles with the learned potential PET-MAD, 2 runs (114 to 170 atoms): 1,522 to 3,512 s each on 16 vCPUs (AMD EPYC, Intel Xeon).", "a search for a fragment's poses among spectators with the learned potential PET-MAD (170 atoms): 925 s on 16 vCPUs (AMD EPYC).", "rev-vdW-DF2 search for a saddle and its ends in our DFT code, with the learned potential PET-MAD choosing the steps (170 atoms): 21,018 s on 16 vCPUs (Intel Xeon).", "r²SCAN+rVV10 single point on a slab in our DFT code, with a search for lower electronic states, 2 runs (156 to 170 atoms): 420 to 566 s each on 16 vCPUs (AMD EPYC, Intel Xeon).", "optB88-vdW single point on a slab in our DFT code, with a search for lower electronic states, 2 runs (156 to 170 atoms): 179 to 194 s each on 16 vCPUs (AMD EPYC, Intel Xeon).", "RPBE single point on a slab in our DFT code, with a search for lower electronic states, 2 runs (156 to 170 atoms): 140 to 149 s each on 16 vCPUs (AMD EPYC, Intel Xeon).", "rev-vdW-DF2 single point on a slab in our DFT code, with a search for lower electronic states (156 atoms): 78 s on 16 vCPUs (AMD EPYC).", "rev-vdW-DF2 force constants of an adsorbate by finite differences in our DFT code, 3 runs (170 atoms): 1,300 to 2,288 s each on 16 vCPUs (Intel Xeon)."]}